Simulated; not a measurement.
{"formula": "Y2RhPt3In2", "space_group": "P3m1", "property": "electric field gradients and quadrupole couplings", "method": {"name": "r²SCAN", "program": "dft", "known_error": "In our tests on 74 crystals, 83 quadrupole couplings of various elements lay typically 10% from the measured ones, and within 25% four times in five, though small ones can be far off."}, "notes": ["The gradients are for atoms at rest. Vzz is the tensor's principal value of largest size. A coupling is the size of eQVzz/h, for the isotope's tabulated quadrupole moment Q (Stone, IAEA, INDC(NDS)-0833, 2021). A site's number counts its element's sites in the structure's order.", "Spin–orbit coupling is left out, which can move the gradients at and beside Pt and In. In our tests it moved some heavy elements' by next to nothing, and Bi's in Bi₂Se₃ by over half."], "caution": "Some of these results are doubtful; see the notes after them.", "structure": {"cell": {"a": 4.523, "c": 9.022}, "sites": [["Y", "1a", 0, 0, 0], ["Y", "1b", "1/3", "2/3", 0.4943], ["Rh", "1a", 0, 0, 0.3366], ["Pt", "1a", 0, 0, 0.6522], ["Pt", "1b", "1/3", "2/3", 0.157], ["Pt", "1b", "1/3", "2/3", 0.8407], ["In", "1c", "2/3", "1/3", 0.2542], ["In", "1c", "2/3", "1/3", 0.7463]], "relaxed_in": "r²SCAN", "starting_structure": "a calculated one from the Open Quantum Materials Database"}, "values": {"sites": {"Y1": {"Vzz_1e21_V_per_m2": -2.76, "asymmetry": 0.0}, "Y2": {"Vzz_1e21_V_per_m2": -3.69, "asymmetry": 0.0}, "Rh": {"Vzz_1e21_V_per_m2": -7.94, "asymmetry": 0.0}, "Pt1": {"Vzz_1e21_V_per_m2": null}, "Pt2": {"Vzz_1e21_V_per_m2": null}, "Pt3": {"Vzz_1e21_V_per_m2": null}, "In1": {"Vzz_1e21_V_per_m2": 12.5, "asymmetry": 0.0, "Vzz_axis": "along c", "isotope": "115In", "quadrupole_coupling_size_MHz": 233, "highest_NQR_line_MHz": 38.9}, "In2": {"Vzz_1e21_V_per_m2": 13.3, "asymmetry": 0.0, "Vzz_axis": "along c", "isotope": "115In", "quadrupole_coupling_size_MHz": 247, "highest_NQR_line_MHz": 41.2}}}, "ground_state": {"method": "r²SCAN", "program": "dft", "energy_above_hull_meV_per_atom": 28, "magnetic_order": "none"}, "notes_on_the_results": {"notes": ["In 10²¹ V/m², Vzz comes out as −14.8 (asymmetry 0.00) at Pt1, −15.6 (asymmetry 0.00) at Pt2 and −16.5 (asymmetry 0.00) at Pt3. That isn't given as a value, since it's what is left of large parts that cancel, on which our codes have disagreed.", "By Löwdin's projections, In1's p orbital along the axis of Vzz holds 0.69 electrons, and the two across it 0.75 each on average; In2's p orbital along the axis of Vzz holds 0.68 electrons, and the two across it 0.78 each on average. These counts move charge from anions to cations, so they compare only between sites with like neighbours, and to about 0.03 electron. So small an imbalance says little about the gradient.", "At Y1, Y2 and Rh, a coarser mesh of k-points may change the gradient by up to a quarter, or by 0.04 × 10²¹ V/m² where it is small."]}, "run_times": {"this_property": ["r²SCAN single point with electric field gradients, 2 runs (8 atoms): 27 s (1,344 k-points) and 36 s (2,916 k-points) on 16 vCPUs.", "r²SCAN single point (8 atoms, 726 k-points): 54 s on 4 vCPUs (Intel Xeon).", "Together these used 20 vCPU-minutes."]}}